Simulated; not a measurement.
{"formula": "NaZn2GaS4", "space_group": "I-42m", "property": "spin–orbit splittings at the band edges", "method": {"name": "r²SCAN with spin–orbit coupling", "program": "dft", "known_error": "In our tests on 11 semiconductors with no atom heavier than tellurium, r²SCAN's split-off energies were typically 5% under the measured ones (in Carrier and Wei, arXiv:cond-mat/0403409), while its gaps are usually too narrow, and its spin splittings have had only one test against measurement (Sakano et al., arXiv:1205.3005)."}, "notes": ["The bands, and so the gap, were made self-consistent with spin–orbit coupling, with no atom moved.", "The remaining notes are on the crystal's structure and ground state.", "The gap in r²SCAN is typically 20 to 30% too narrow, by our tests."], "values": {"r²SCAN_gap_without_the_coupling_eV": 2.69, "r²SCAN_gap_with_the_coupling_eV": 2.68, "valence_top_at": "Γ", "conduction_bottom_at": "Γ", "valence_split_off_energy_eV": 0.068, "valence_spin_splitting_meV": 0, "valence_spin_splitting_coefficient_α_eV_Å": 0.06, "conduction_spin_splitting_meV": 0, "conduction_spin_splitting_coefficient_α_eV_Å": "under 0.05"}, "structure": {"cell": {"a": 5.712, "c": 10.401}, "sites": [["Na", "2a", 0, 0, 0], ["Zn", "4d", 0, 0.5, 0.25], ["Ga", "2b", 0, 0, 0.5], ["S", "8i", 0.2237, 0.2237, 0.3668]], "relaxed_in": "r²SCAN", "starting_structure": "a calculated one from the Alexandria database"}, "ground_state": {"method": "r²SCAN", "program": "dft", "energy_above_hull_meV_per_atom": 48, "magnetic_order": "none"}, "notes_on_the_results": {"notes": ["Without the coupling, the valence edge at Γ has three levels within 110 meV. With it, the second pair of levels there lies 95 meV lower than the first, and the third 147 meV lower. That fits one threefold level which the crystal field has split, with a split-off energy of 68 meV, though the levels' orbitals weren't examined.", "Without the coupling, the conduction edge isn't a threefold level that lies clear of the other bands, so it gets no split-off energy.", "Spins at the valence edge: the band's two branches lie within 1 meV of each other. Near Γ they part by 2αk, with a linear coefficient α of 0.06 eV Å across [0 0 1] and next to nothing along it. The spins turn the opposite way to k as k goes round the point, in Dresselhaus's pattern. Their component along any one axis makes up at most 50% of their squared length, with each direction of k weighted by its splitting squared. Rashba's pattern makes up 0% of the spins' squared length, with the same weights.", "Spins at the conduction edge: the band's two branches lie within 1 meV of each other. Near Γ they have no splitting that is linear in k, or one with a coefficient under 0.05 eV Å. The fit gives about 0.006, which is too small to be resolved here."]}, "run_times": {"this_property": ["r²SCAN+SOC single point with band energies (8 atoms, 75 k-points, with a search for the band edges over many further k-points): 28 s on 16 vCPUs (Intel Xeon)."]}}